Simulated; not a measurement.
{"formula": "Ta3SBr7", "space_group": "Cm", "property": "spin–orbit splittings at the band edges", "method": {"name": "r²SCAN with spin–orbit coupling", "program": "dft", "known_error": "In our tests on 11 semiconductors with no atom heavier than tellurium, r²SCAN's split-off energies were typically 5% under the measured ones (in Carrier and Wei, arXiv:cond-mat/0403409), while its gaps are usually too narrow, and its spin splittings have had only one test against measurement (Sakano et al., arXiv:1205.3005)."}, "notes": ["The bands, and so the gap, were made self-consistent with spin–orbit coupling, with no atom moved.", "Coordinates of k are in the reciprocal axes of the conventional cell."], "caution": "The crystal's structure or ground state is in some doubt; see the notes after the results.", "values": {"r²SCAN_gap_without_the_coupling_eV": 1.0, "r²SCAN_gap_with_the_coupling_eV": 1.0, "valence_top_at": "near k = (0.46, 0.38, −0.62)", "conduction_bottom_at": "near k = (0.92, 0, −0.44)", "valence_spin_splitting_meV": 18, "conduction_spin_splitting_meV": 18, "conduction_spin_splitting_coefficient_α_eV_Å": 0.22}, "structure": {"cell": {"a": 12.271, "b": 7.081, "c": 8.775, "beta": 133.88}, "sites": [["Ta", "2a", 0, 0, 0], ["Ta", "4b", 0.2015, 0.2007, 0.0014], ["S", "2a", -0.0016, 0, 0.7253], ["Br", "2a", 0.4367, 0, 0.2709], ["Br", "2a", 0.5209, 0, 0.7766], ["Br", "2a", 0.91, 0, 0.2203], ["Br", "4b", 0.1819, 0.2534, 0.2686], ["Br", "4b", 0.2736, 0.2463, 0.7758]], "relaxed_in": "r²SCAN+rVV10", "starting_structure": "a calculated one from the Materials Project"}, "ground_state": {"method": "r²SCAN+rVV10", "program": "dft", "energy_above_hull_meV_per_atom": 0, "magnetic_order": "none"}, "notes_on_the_results": {"notes": ["Without the coupling, neither edge is a threefold level that lies clear of the other bands, so no split-off energy is given.", "Spins at the valence edge: the band's two branches lie 18 meV apart. The edge lies 0.184 Å⁻¹ from the zone-boundary point k = (0.5, 0.5, −0.5), where time reversal makes them meet, and 17 meV higher than the band there. Near that point they part by 2αk, with α of 0.09 eV Å roughly along [3 2 1], under 0.05 roughly along [1 −2 1], and next to nothing at right angles to both. But the edge lies in a direction in which they part far less, so it has been moved by something else, and no linear coefficient describes it.", "Spins at the conduction edge: the band's two branches lie 18 meV apart. The edge lies 0.048 Å⁻¹ from the zone-boundary point k = (1, 0, −0.5), where time reversal makes them meet, and 4.5 meV lower than the band there. Near that point they part by 2αk, with a linear coefficient α of 0.22 eV Å roughly along [0 0 1] and next to nothing across it. The spins keep mostly to one axis, along [0 1 0]. Their component along it makes up 100% of their squared length, with each direction of k weighted by its splitting squared. Rashba's pattern makes up 57% of the spins' squared length, with the same weights.", "The remaining notes are on the crystal's structure and ground state.", "At its size, the gap in r²SCAN+rVV10 is typically 20 to 40% too narrow, by our tests, and can be under half the real one."]}, "run_times": {"this_property": ["r²SCAN single point, 2 runs (11 atoms): 7 s (32 k-points) and 19 s (162 k-points) on 4 vCPUs (AMD EPYC).", "r²SCAN single point with band energies (11 atoms, 32 k-points, bands at 77 k-points): 11 s on 16 vCPUs (AMD EPYC).", "r²SCAN single point with band energies, 2 runs (11 atoms, 32 k-points): 10 s (bands at 15 k-points) and 14 s (bands at 31 k-points) on 4 vCPUs (AMD EPYC).", "r²SCAN+SOC single point with band energies (11 atoms, 32 k-points, with a search for the band edges over many further k-points): 31 s on 16 vCPUs (AMD EPYC).", "Together these used 15 vCPU-minutes."]}}